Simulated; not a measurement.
{"formula": "Cu2GeTe3", "space_group": "Imm2", "property": "phonon spectrum", "method": {"name": "harmonic phonons by finite displacements in r²SCAN+rVV10", "program": "The DFT code for the forces and phonopy 4.13 for the dynamical matrices, with our own scripts for the force constants, their interpolation and the sums", "known_error": "In our tests on crystals that r²SCAN makes metals without moments, the entropy at 298 K was typically 2% from the measured one and at worst 13% too low (13 crystals), the highest optical frequency at Γ, without any longitudinal shift, typically 4% and at worst 14% (14), and the zone's boundary wasn't tested. Those tests had phonopy's usual interpolation, and not this one, which hasn't been tested against measurement. It's least sure for the softest sound waves, which it can make too stiff or too soft, and so for the displacements, above all in layers, chains or molecules."}, "notes": ["The force constants are from frozen waves at 5 distinct wavevectors, on a superlattice that is at least 8 Å across.", "The electrons are smeared by 0.15 eV, which weakens any anomaly that comes from the Fermi surface.", "On a superlattice under 10 Å across the displacements may be off by 5% or more, since it has few of the long waves on which they rest.", "The sums over the modes are given whether or not the crystal survives to each temperature, and leave out anharmonicity, thermal expansion and the electrons' part.", "The k-points can move a metal's low modes far: in our tests a denser mesh raised one by half in one metal, and made a large imaginary one real in another.", "An instability that the Fermi surface causes between the calculated wavevectors could be missed, as could a weak one to a uniform strain.", "The Debye temperature is that of a Debye spectrum with the same mean frequency, and can lie far from the usual one, which rests on the sound waves.", "Wavevectors q are in the reciprocal axes of the conventional cell. After ≡ comes the shortest equivalent one.", "The values leave out spin–orbit coupling.", "The remaining notes are on the crystal's structure and ground state.", "r²SCAN+rVV10 puts Cu's and Ag's filled d levels too high, so such a compound's gap is typically 0.6 to 1.1 eV too narrow, and can close."], "structure": {"cell": {"a": 4.272, "b": 12.591, "c": 5.883}, "sites": [["Cu", "4d", 0, 0.3326, 0], ["Ge", "2a", 0, 0, 0.0245], ["Te", "2b", 0, 0.5, 0.2434], ["Te", "4d", 0, 0.1729, 0.2673]], "relaxed_in": "r²SCAN+rVV10", "starting_structure": "a calculated one from the Materials Project"}, "values": {"has_imaginary_modes": false, "highest_frequency_cm-1": 232, "optical_frequencies_at_gamma_cm-1": [47, 61, 81, 86, 126, 132, 151, 157, 169, 173, 178, 187, 188, 213, 225], "frequencies_at_zone_boundary_cm-1": {"q = (0, 0, 1) ≡ (0, 1, 0)": [37, 40, 52, 56, 57, 58, 87, 90, 145, 153, 168, 170, 171, 177, 187, 188, 215, 228], "q = (1/2, 0, 1/2)": [40, 43, 61, 68, 78, 80, 123, 131, 135, 155, 160, 171, 178, 182, 183, 188, 203, 228], "q = (0, 1/2, 1/2)": [40, 43, 44, 53, 57, 58, 99, 102, 132, 158, 168, 171, 174, 176, 187, 188, 213, 230], "q = (1/2, 1/2, 0)": [53, 58, 60, 65, 71, 73, 115, 118, 147, 158, 166, 172, 176, 180, 182, 192, 203, 232]}, "dispersion_cm-1": {"(ζ, 0, 0)": {"ζ = 0": [0, 0, 0, 47, 61, 81, 86, 126, 132, 151, 157, 169, 173, 178, 187, 188, 213, 225], "ζ = 1/4*": [33, 38, 60, 69, 76, 79, 79, 132, 134, 152, 154, 174, 175, 183, 186, 187, 207, 228], "ζ = 1/2*": [49, 59, 59, 67, 69, 74, 111, 130, 139, 160, 166, 172, 176, 181, 182, 191, 203, 232], "ζ = 3/4*": [48, 50, 55, 56, 61, 83, 107, 108, 134, 153, 166, 171, 177, 180, 185, 188, 209, 230], "ζ = 1": [37, 40, 52, 56, 57, 58, 87, 90, 145, 153, 168, 170, 171, 177, 187, 188, 215, 228]}, "(0, ζ, 0)": {"ζ = 0": [0, 0, 0, 47, 61, 81, 86, 126, 132, 151, 157, 169, 173, 178, 187, 188, 213, 225], "ζ = 1/4*": [12, 16, 25, 47, 61, 77, 83, 122, 135, 151, 159, 169, 173, 178, 187, 188, 214, 225], "ζ = 1/2*": [23, 32, 45, 49, 59, 69, 76, 114, 140, 152, 163, 170, 173, 177, 187, 188, 214, 226], "ζ = 3/4*": [31, 43, 45, 57, 59, 66, 71, 103, 144, 152, 166, 171, 172, 177, 187, 188, 215, 227], "ζ = 1": [37, 40, 52, 56, 57, 58, 87, 90, 145, 153, 168, 170, 171, 177, 187, 188, 215, 228]}, "(0, 0, ζ)": {"ζ = 0": [0, 0, 0, 47, 61, 81, 86, 126, 132, 151, 157, 169, 173, 178, 187, 188, 213, 225], "ζ = 1/4*": [27, 33, 45, 49, 58, 71, 74, 125, 131, 154, 160, 172, 174, 178, 187, 188, 213, 227], "ζ = 1/2*": [42, 42, 50, 52, 53, 54, 92, 119, 124, 158, 167, 174, 174, 175, 187, 188, 213, 231], "ζ = 3/4*": [37, 40, 45, 46, 57, 57, 103, 106, 127, 158, 170, 170, 173, 175, 188, 188, 215, 229], "ζ = 1": [37, 40, 52, 56, 57, 58, 87, 90, 145, 153, 168, 170, 171, 177, 187, 188, 215, 228]}}, "density_of_states": {"bin_width_cm-1": 20, "percent_of_modes": [0, 3, 17, 12, 4, 4, 9, 7, 18, 14, 6, 6]}, "mean_frequency_cm-1": 131, "mean_frequency_by_element_cm-1": {"Cu": 135, "Ge": 166, "Te": 116}, "debye_temperature_of_the_mean_frequency_K": 251, "widest_gap_cm-1": 11, "branch_groups": [{"branches": 16, "range_cm-1": [0, 192], "kinetic_energy_percent": {"Te": 52, "Cu": 37, "Ge": 10}}, {"branches": 1, "range_cm-1": [203, 215], "kinetic_energy_percent": {"Ge": 68, "Te": 32}}, {"branches": 1, "range_cm-1": [225, 232], "kinetic_energy_percent": {"Ge": 71, "Te": 29}}], "zero_point_energy_meV_per_atom": 24.3, "vibrational_free_energy_meV_per_atom": {"50 K": 23, "100 K": 17, "200 K": -8, "298 K": -45, "600 K": -201, "1000 K": -467}, "vibrational_entropy_J_per_K_mol_atoms": {"50 K": 6.5, "100 K": 16.5, "200 K": 31.0, "298 K": 40.4, "600 K": 57.4, "1000 K": 70.1}, "isochoric_heat_capacity_J_per_K_mol_atoms": {"50 K": 10.3, "100 K": 18.3, "200 K": 22.9, "298 K": 24.0, "600 K": 24.7, "1000 K": 24.9}, "isochoric_specific_heat_at_298_K_J_per_g_K": 0.247, "mean_on_site_force_constant_N_per_m": {"Cu": 78, "Ge": 136, "Te": 126}, "rms_displacement_along_one_axis_at_298_K_Å": {"Cu": 0.125, "Ge": 0.104, "Te": 0.105}, "rms_displacement_along_one_axis_at_0_K_Å": {"Cu": 0.051, "Ge": 0.044, "Te": 0.039}, "rms_displacement_by_axis_at_298_K_Å": {"Cu": {"a": 0.124, "b": 0.122, "c": 0.128}, "Ge": {"a": 0.106, "b": 0.101, "c": 0.106}, "Te": {"a": 0.108, "b": 0.102, "c": 0.104}}}, "measured": ["Measured on Cu2GeTe3 (phase not stated): standard entropy 236 J/(mol K) (298 K, EMF)."], "ground_state": {"method": "r²SCAN+rVV10", "program": "dft", "energy_above_hull_meV_per_atom": 15, "magnetic_order": "none"}, "notes_on_the_results": {"notes": ["For the interpolation, each force constant is shared among its pair's periodic images, with weights that fall as the seventh power of their distance, and the shares are then adjusted to meet Born and Huang's conditions of rotational invariance and zero stress. That leaves the modes at the superlattice's own wavevectors as they were calculated.", "The zone's boundary is listed only where a wave doubles the cell. The softest mode there has 64% of its kinetic energy on Te, 22% on Cu and 14% on Ge, and moves the atoms mostly along a.", "The dispersion's lines are in the reciprocal axes of the conventional cell, and run from Γ up to the wave that doubles the primitive cell. A point with * is interpolated, which is least sure for the lowest branches, and can make a real mode imaginary, or an imaginary one real. On a superlattice under 10 Å across, a low mode with * can be off by half or more, as one was in our test of HfVGe."]}, "run_times": {"this_property": ["r²SCAN+rVV10 single point (6 atoms, 576 k-points): 20 s on 4 vCPUs (AMD EPYC).", "r²SCAN+rVV10 single point, 49 runs: from 14 s to 57 s (both of those: 6 atoms, 576 k-points) on 16 vCPUs, summing to 27 min.", "phonopy, phonon spectrum and thermal properties from given force constants (6 atoms): 1 s on 4 vCPUs (Intel Xeon).", "phonopy, phonon spectrum and thermal properties from given force constants (6 atoms): 2 s on 1 vCPU (Intel Xeon).", "phonopy, phonon density of states from given force constants (6 atoms): 1 s on 1 vCPU (Intel Xeon).", "phonopy, phonon dispersion from given force constants (6 atoms): 1 s on 1 vCPU (Intel Xeon).", "Together these used 7.1 vCPU-hours."]}}